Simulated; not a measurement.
{"material": "HfGe on 3C-SiC(001)", "family": "contacts to silicon carbide", "design": {"semiconductor": "3C-SiC", "face": "(001)", "contact": "HfGe"}, "name": "HfGe on 3C-SiC(001)", "semiconductor": "3C-SiC", "semiconductor_face": "(001)", "contact": "HfGe", "contact_structure": "FeB type", "contact_space_group": "Pnma", "spin": "none, so any magnetic order is left out", "terminating_element": null, "segregated_element": null, "method": "Periodic cells of alternating semiconductor and contact, each with two interfaces and its own orientation of the contact, which takes the strain. The learned potential PET-MAD chose each cell's endings and arrangement. Our DFT code then relaxed all but the semiconductor's middle in r²SCAN (PAW, 480 eV). A barrier joins r²SCAN's Fermi level to the bulk's HSE06 band edges through the electrostatic potential in that middle, with spin–orbit coupling in the valence edge. It and the interface energy are means of the cell's two interfaces. The interface energy is against the bulk semiconductor and the strained contact, whose strain energy is the learned potential's, at the chemical potentials given, which are in the middle of any range that is left free, and against the pure element for any added atoms. That with no reservoir has each cell at the potentials that favour it least, of those that the two crystals allow. A relaxation has settled once its forces are under 0.12 eV/Å and the next step promises under 0.03 eV, or once they are under 0.35 eV/Å and two steps have gained under 0.03 eV.", "check_against_measurements": {"summary": "This method failed its comparison with measurements on such contacts. Against 8 published barriers of cleanly laid or reacted contacts on bare 6H-SiC, it was 0.39 eV off (root mean square), and 0.18 eV too high on average. Seven more, on oxygen-covered 3C-SiC, were 0.71 eV too low. Over all 15, the difference between two contacts was 0.51 eV off, which is worse than the 0.41 eV of predicting none, and had the right sign in only 12 of 23 pairs that differ by 0.2 eV or more. Most compounds, and interface energies, are unchecked. The calculated gaps are 0.11 to 0.14 eV under the measured ones in Hara's thesis (Kyoto University). So these values are this method's, and aren't known to be a real contact's.", "properties": {}}, "notes": ["with one cell, the barrier is that of the arrangement found, and another search could give a different one", "every interface is clean and at 0 K; the search lets the outer 3 to 4 Å of each crystal mix, which for a reactive metal can take up most or all of the contact, as that may be only 11 Å thick", "the search is short and can miss the lowest arrangement, and the barriers have no image lowering or band bending", "the k-mesh is shifted to leave out the zone's centre, so states at a band's very edge aren't sampled; a negative barrier means that the Fermi level lies in the band, and its size is rough", "VASP supplied the band edges' small steps from the k-mesh to the true extrema, and the spin–orbit shift"], "electron_barrier_eV": 0.35, "hole_barrier_eV": 1.87, "hse06_band_gap_eV": 2.22, "interface_energy_J_per_m2": 1.9, "interface_energy_with_no_reservoir_J_per_m2": 2.42, "values_are": "means over the cells", "cells_without_a_result": 0, "barrier_standard_error_eV": 0.27, "barrier_standard_error_is": "from the 0.27 eV by which such a contact's cells usually scatter", "chemical_potentials_against_the_elements_eV": {"Si": -0.36, "C": -0.36, "Hf": -0.69, "Ge": -0.69}, "cells": [{"contact_face": "(011)", "contact_strains_percent": [4.1, -1.2], "area_angstrom2": 47.4, "formula": "C49Ge16Hf20Si50", "electron_barrier_eV": 0.35, "hole_barrier_eV": 1.87, "interface_energy_J_per_m2": 1.9, "k_mesh": [4, 4, 1], "largest_force_eV_per_angstrom": 0.104, "relaxation_settled": true, "thickest_mixed_layer_angstrom": 0.0, "contact_atoms": 36, "contact_atoms_over_3.6_angstrom_from_the_semiconductors": 23, "structure_from_the_learned_potential": {"lattice_angstrom": [[3.079, 6.157, 0.0], [-6.157, 3.079, 0.0], [-0.364, 0.198, 36.514]], "species": ["Hf", "Hf", "Ge", "Ge", "Ge", "Ge", "Hf", "Hf", "Hf", "Hf", "Si", "Si", "Si", "Si", "Si", "C", "C", "C", "C", "C", "Si", "Si", "Si", "Si", "Si", "C", "C", "C", "C", "C", "Si", "Si", "Si", "Si", "Si", "C", "C", "C", "C", "C", "Si", "Si", "Si", "Si", "Si", "C", "C", "C", "C", "C", "Si", "Si", "Si", "Si", "Si", "C", "C", "C", "C", "C", "Si", "Si", "Si", "Si", "Si", "C", "C", "C", "C", "C", "Si", "Si", "Si", "Si", "Si", "C", "C", "C", "C", "C", "Si", "Si", "Si", "Si", "Si", "C", "C", "C", "C", "C", "Si", "Si", "Si", "Si", "Si", "C", "C", "C", "C", "C", "Si", "Si", "Si", "Si", "Si", "C", "C", "C", "C", "Hf", "Hf", "Hf", "Hf", "Ge", "Ge", "Ge", "Ge", "Hf", "Hf", "Hf", "Hf", "Ge", "Ge", "Ge", "Ge", "Hf", "Hf", "Hf", "Hf", "Ge", "Ge", "Ge", "Ge", "Hf", "Hf"], "cartesian_positions_angstrom": [[-4.133, 7.121, -15.006], [-4.825, 3.603, -14.998], [1.526, 6.68, -14.219], [-2.492, 4.792, -14.192], [-1.774, 7.452, -13.533], [0.306, 2.551, -13.368], [-0.189, 5.081, -12.789], [-2.612, 2.508, -12.619], [-0.084, 0.066, -12.049], [-3.413, 6.013, -11.892], [1.203, 4.684, -10.414], [-1.331, 7.789, -10.4], [-1.403, 4.619, -10.371], [-1.651, 1.571, -10.314], [-4.736, 4.458, -10.282], [1.535, 3.078, -9.377], [-1.548, 6.188, -9.301], [1.525, 6.155, -9.264], [-1.53, 3.103, -9.237], [-4.596, 3.034, -9.13], [-3.088, 6.182, -8.219], [0.009, 3.071, -8.192], [-0.015, 6.167, -8.168], [3.063, 6.136, -8.147], [-3.052, 3.093, -8.121], [0.005, 4.616, -7.098], [-3.077, 4.655, -7.093], [0.002, 1.541, -7.091], [-3.099, 7.682, -7.082], [-3.071, 1.536, -7.068], [-1.537, 4.628, -5.995], [-4.616, 4.625, -5.992], [-1.544, 7.693, -5.99], [1.533, 4.614, -5.985], [-1.534, 1.54, -5.983], [-4.619, 3.081, -4.908], [1.535, 3.078, -4.899], [1.542, 6.156, -4.9], [-1.54, 3.085, -4.906], [-1.538, 6.159, -4.901], [0.0, 6.157, -3.81], [-3.079, 3.079, -3.81], [-3.079, 6.157, -3.81], [0.0, 0.0, -3.81], [0.0, 3.079, -3.81], [-3.079, 1.539, -2.721], [-3.079, 4.618, -2.721], [-3.079, 7.696, -2.721], [0.0, 1.539, -2.721], [0.0, 4.618, -2.721], [1.539, 4.618, -1.633], [-1.539, 1.539, -1.633], [-1.539, 4.618, -1.633], [-1.539, 7.696, -1.633], [-4.618, 4.618, -1.633], [1.539, 6.157, -0.544], [-1.539, 3.079, -0.544], [-1.539, 6.157, -0.544], [-4.618, 3.079, -0.544], [1.539, 3.079, -0.544], [-3.079, 6.157, 0.544], [0.0, 0.0, 0.544], [0.0, 3.079, 0.544], [0.0, 6.157, 0.544], [-3.079, 3.079, 0.544], [-3.079, 7.696, 1.633], [0.0, 1.539, 1.633], [0.0, 4.618, 1.633], [-3.079, 1.539, 1.633], [-3.079, 4.618, 1.633], [-1.539, 4.618, 2.721], [-1.539, 7.696, 2.721], [-4.618, 4.618, 2.721], [1.539, 4.618, 2.721], [-1.539, 1.539, 2.721], [-1.539, 6.157, 3.81], [-4.618, 3.079, 3.81], [1.539, 3.079, 3.81], [1.539, 6.157, 3.81], [-1.539, 3.079, 3.81], [0.001, 3.078, 4.9], [0.002, 6.154, 4.898], [-3.079, 3.076, 4.898], [-3.08, 6.155, 4.895], [0.001, -0.0, 4.896], [-3.08, 7.695, 5.986], [-3.086, 4.617, 5.988], [0.004, 7.69, 5.992], [0.004, 1.538, 5.993], [0.003, 4.618, 5.996], [-1.543, 7.696, 7.065], [-1.549, 4.611, 7.065], [-1.534, 1.522, 7.077], [1.55, 4.614, 7.081], [-4.617, 4.627, 7.086], [-1.534, 3.067, 8.139], [-1.54, 6.154, 8.146], [-4.646, 3.084, 8.163], [1.561, 6.138, 8.198], [1.544, 3.087, 8.201], [-3.101, 3.0, 9.197], [0.008, 6.099, 9.234], [-3.059, 6.262, 9.286], [-0.013, 3.088, 9.29], [0.01, 0.0, 9.321], [-0.021, 7.666, 10.301], [0.052, 1.59, 10.415], [-0.171, 4.574, 10.44], [-3.059, 7.73, 10.513], [-1.722, 2.655, 11.53], [-1.236, 6.306, 11.571], [1.436, 3.921, 11.88], [-5.522, 3.336, 12.017], [-3.147, 4.606, 12.916], [1.063, 6.381, 13.082], [-0.184, 2.378, 13.736], [-2.493, 7.28, 13.791], [-3.158, 2.327, 14.521], [-0.793, 4.946, 14.559], [-4.214, 5.577, 15.349], [2.542, 6.067, 15.376], [-1.886, 6.811, 16.196], [-0.997, 2.49, 16.173], [0.793, 4.537, 16.767], [-4.384, 3.29, 16.786], [0.372, 7.142, 17.668], [-2.061, 4.513, 17.655], [-3.16, 7.777, 18.392], [0.554, 2.063, 18.386], [-3.89, 2.85, 19.287], [0.139, 4.649, 19.261], [1.902, 6.721, 19.863], [-3.336, 5.48, 19.859], [-1.58, 3.16, 20.773], [-1.003, 6.683, 20.682]]}, "structure_relaxed_in_r2scan": {"lattice_angstrom": [[3.079, 6.157, 0.0], [-6.157, 3.079, 0.0], [-0.385, 0.26, 36.608]], "species": ["Hf", "Hf", "Ge", "Ge", "Ge", "Ge", "Hf", "Hf", "Hf", "Hf", "Si", "Si", "Si", "Si", "Si", "C", "C", "C", "C", "C", "Si", "Si", "Si", "Si", "Si", "C", "C", "C", "C", "C", "Si", "Si", "Si", "Si", "Si", "C", "C", "C", "C", "C", "Si", "Si", "Si", "Si", "Si", "C", "C", "C", "C", "C", "Si", "Si", "Si", "Si", "Si", "C", "C", "C", "C", "C", "Si", "Si", "Si", "Si", "Si", "C", "C", "C", "C", "C", "Si", "Si", "Si", "Si", "Si", "C", "C", "C", "C", "C", "Si", "Si", "Si", "Si", "Si", "C", "C", "C", "C", "C", "Si", "Si", "Si", "Si", "Si", "C", "C", "C", "C", "C", "Si", "Si", "Si", "Si", "Si", "C", "C", "C", "C", "Hf", "Hf", "Hf", "Hf", "Ge", "Ge", "Ge", "Ge", "Hf", "Hf", "Hf", "Hf", "Ge", "Ge", "Ge", "Ge", "Hf", "Hf", "Hf", "Hf", "Ge", "Ge", "Ge", "Ge", "Hf", "Hf"], "cartesian_positions_angstrom": [[-4.113, 7.082, -15.048], [-4.744, 3.52, -15.014], [1.57, 6.627, -14.256], [-2.418, 4.723, -14.184], [-1.759, 7.326, -13.593], [0.35, 2.534, -13.404], [-0.106, 5.065, -12.79], [-2.65, 2.409, -12.653], [0.008, 0.047, -12.119], [-3.425, 5.913, -11.959], [1.274, 4.706, -10.402], [-1.366, 7.783, -10.417], [-1.414, 4.624, -10.397], [-1.501, 1.517, -10.335], [-4.858, 4.497, -10.262], [1.533, 3.092, -9.353], [-1.525, 6.196, -9.3], [1.51, 6.156, -9.204], [-1.525, 3.091, -9.258], [-4.62, 3.046, -9.148], [-3.076, 6.177, -8.223], [-0.004, 3.082, -8.181], [-0.02, 6.171, -8.148], [3.062, 6.127, -8.129], [-3.058, 3.088, -8.152], [-0.002, 4.616, -7.08], [-3.072, 4.644, -7.098], [0.002, 1.544, -7.081], [-3.095, 7.673, -7.067], [-3.074, 1.547, -7.062], [-1.542, 4.623, -5.992], [-4.614, 4.624, -5.998], [-1.543, 7.695, -5.987], [1.533, 4.611, -5.982], [-1.535, 1.543, -5.983], [-4.618, 3.082, -4.904], [1.537, 3.075, -4.896], [1.541, 6.156, -4.898], [-1.542, 3.084, -4.899], [-1.537, 6.158, -4.897], [0.0, 6.157, -3.81], [-3.079, 3.079, -3.81], [-3.079, 6.157, -3.81], [0.0, 0.0, -3.81], [0.0, 3.079, -3.81], [-3.079, 1.539, -2.721], [-3.079, 4.618, -2.721], [-3.079, 7.696, -2.721], [0.0, 1.539, -2.721], [0.0, 4.618, -2.721], [1.539, 4.618, -1.633], [-1.539, 1.539, -1.633], [-1.539, 4.618, -1.633], [-1.539, 7.696, -1.633], [-4.618, 4.618, -1.633], [1.539, 6.157, -0.544], [-1.539, 3.079, -0.544], [-1.539, 6.157, -0.544], [-4.618, 3.079, -0.544], [1.539, 3.079, -0.544], [-3.079, 6.157, 0.544], [0.0, 0.0, 0.544], [0.0, 3.079, 0.544], [0.0, 6.157, 0.544], [-3.079, 3.079, 0.544], [-3.079, 7.696, 1.633], [0.0, 1.539, 1.633], [0.0, 4.618, 1.633], [-3.079, 1.539, 1.633], [-3.079, 4.618, 1.633], [-1.539, 4.618, 2.721], [-1.539, 7.696, 2.721], [-4.618, 4.618, 2.721], [1.539, 4.618, 2.721], [-1.539, 1.539, 2.721], [-1.539, 6.157, 3.81], [-4.618, 3.079, 3.81], [1.539, 3.079, 3.81], [1.539, 6.157, 3.81], [-1.539, 3.079, 3.81], [-0.0, 3.078, 4.901], [0.002, 6.157, 4.9], [-3.08, 3.077, 4.901], [-3.081, 6.154, 4.898], [0.0, 0.001, 4.898], [-3.082, 7.696, 5.981], [-3.088, 4.616, 5.988], [0.003, 7.692, 5.991], [-0.002, 1.539, 5.988], [0.007, 4.62, 5.99], [-1.545, 7.699, 7.067], [-1.543, 4.613, 7.065], [-1.535, 1.535, 7.086], [1.55, 4.616, 7.084], [-4.628, 4.625, 7.086], [-1.525, 3.079, 8.136], [-1.54, 6.155, 8.137], [-4.658, 3.083, 8.153], [1.557, 6.139, 8.193], [1.546, 3.086, 8.19], [-3.102, 3.062, 9.178], [0.0, 6.122, 9.22], [-3.058, 6.238, 9.266], [0.001, 3.091, 9.29], [0.004, -0.003, 9.323], [-0.041, 7.702, 10.273], [0.049, 1.578, 10.393], [-0.153, 4.588, 10.44], [-3.083, 7.682, 10.496], [-1.725, 2.622, 11.51], [-1.124, 6.329, 11.59], [1.455, 4.004, 11.932], [-5.483, 3.359, 12.027], [-3.141, 4.627, 12.903], [1.068, 6.405, 13.142], [-0.186, 2.346, 13.719], [-2.441, 7.265, 13.794], [-3.165, 2.369, 14.537], [-0.781, 4.901, 14.553], [-4.206, 5.555, 15.355], [2.552, 6.048, 15.386], [-1.867, 6.8, 16.2], [-1.007, 2.477, 16.197], [0.82, 4.533, 16.788], [-4.379, 3.304, 16.825], [0.395, 7.131, 17.696], [-2.067, 4.536, 17.673], [-3.123, 7.765, 18.425], [0.548, 2.083, 18.407], [-3.863, 2.841, 19.331], [0.145, 4.65, 19.293], [1.946, 6.735, 19.909], [-3.335, 5.483, 19.914], [-1.546, 3.169, 20.823], [-0.993, 6.681, 20.721]]}}], "notes_on_the_results": {"notes": ["the search could add or remove atoms at the chemical potentials given, as if from a reservoir, and the interface energy includes what that gained; had the two crystals been their only source, with pure elements left over, the same cells would give 2.42 J/m², or less if those elements reacted in turn"]}, "run_times": ["structure search with the learned potential PET-MAD (135 atoms): 1,012 s on 16 vCPUs (AMD EPYC).", "r²SCAN relaxation in our DFT code (135 atoms): 148 s on 16 vCPUs (AMD EPYC).", "r²SCAN single point in our DFT code (135 atoms): 275 s on 16 vCPUs (AMD EPYC)."]}